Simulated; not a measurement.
{"formula": "NiGaV3Se8", "space_group": "R3m", "property": "surface energy and work function", "of": {"face": "(0 1 -1 2)", "terminations": ["2 Se, with NiSe2 at 0.12 Å beneath it as cut", "4 Se, with 2 V at 0.23 Å beneath it as cut"]}, "method": {"name": "r²SCAN on a slab", "program": "dft", "known_error": "In our r²SCAN tests on four faces of Fe and Ni, work functions were 0.25 to 1.0 eV too low, and Fe's mean surface energy matched measurement; other magnets' are untested."}, "notes": ["The slab was started in the crystal's magnetic order, and no other was tried at the face.", "The surface stress is rough: in our test on one face of a metal, it went from 0.8 to 1.9 N/m with the mesh and the thickness.", "The moments are sizes, for each element's outermost atoms, however deep those lie. Each is within a sphere whose radius is about 0.4 of its atom's shortest bond, so a change in that bond at the face changes the value by that alone.", "The cut breaks 5.7 V–Se (2.66 Å) and 1.9 Ni–Se (2.52 Å) bonds per nm², for the two new faces together.", "The slab's two sides differ, so its energy and stress are their means, and any pair of numbers is in the order of the terminations.", "The slab is bare and stoichiometric. A learned potential (PET-OMat) chose its cut and starting positions, from which r²SCAN relaxed it, with its middle held. A reconstruction may have been missed, and no other thickness was tried.", "The remaining notes are on the crystal's structure and ground state.", "r²SCAN's large moments can open a gap in a chalcogenide or pnictide of Fe, Co or Ni that is really a metal, as FeSe is, though a real gap may also be over twice as wide.", "r²SCAN can choose the wrong magnetic order, or give one to a crystal that really has none."], "caution": "Some of these results are doubtful; see the notes after them.", "structure": {"cell": {"a": 7.232, "c": 17.883}, "sites": [["Ni", "3a", 0, 0, 0], ["Ga", "3a", 0, 0, 0.3799], ["V", "9b", 0.1434, 0.8566, 0.8439], ["Se", "3a", 0, 0, 0.2439], ["Se", "3a", 0, 0, 0.7518], ["Se", "9b", 0.1521, 0.8479, 0.0923], ["Se", "9b", 0.1671, 0.8329, 0.5908]], "relaxed_in": "r²SCAN", "starting_structure": "a calculated one, made by putting other elements into a structure from the Materials Project or the Crystallography Open Database and relaxing it with the learned potential PET-OMat", "slab": {"atoms": 52, "thickness_A": 10.3, "surface_cell": {"a": 7.23, "b": 14.56, "gamma": 90.0}}}, "values": {"mean_surface_energy_J_per_m2": 0.29, "work_function_eV": [5.48, 5.25], "mean_tensile_surface_stress_averaged_over_directions_N_per_m": 1.1, "outer_atoms_move_out_from_slab_middle_A": [{"Se": 0.15}, {"Se": 0.1}], "moment_within_spheres_of_topmost_atoms_μB": [{"Ni": 0.89, "V": 1.47}, {"Ni": 1.15, "V": 1.29}], "their_moment_within_spheres_in_the_crystal_μB": [{"Ni": 1.02, "V": 1.54}, {"Ni": 1.02, "V": 1.54}]}, "ground_state": {"method": "r²SCAN", "program": "dft", "energy_above_hull_meV_per_atom": 5, "magnetic_order": "antiferromagnetic", "kind_of_order_is_decided_in_this_method": false}, "notes_on_the_results": {"notes": ["Those differ slightly, which adds to the error of any difference between the runs, and can by itself fail a check.", "The slab has a gap of 0.14 eV, at whose middle the Fermi level is taken.", "The atoms of so soft a crystal can stay where the learned potential left them, with forces under the limit, so the outer atoms' moves are unsure.", "The remaining notes are on the crystal's structure and ground state.", "The magnetic order is undecided, since the lowest states are too close to rank with confidence.", "The Ni ions lie on a symmetry axis and, by a rough count from the net moment, may have their d level partly filled, and no run started from a Jahn–Teller distortion that alternates from ion to ion. So r²SCAN could have missed a gap that needs such a distortion, or an order of the orbitals or charges."]}, "run_times": {"this_property": ["The learned potential PET-OMat, first guess at the structure, which DFT may not use (26 atoms): 13 s on 4 vCPUs (AMD EPYC).", "The learned potential PET-OMat, screening and relaxations of candidate slabs, 3 runs (at most 96 atoms): from 2.0 min (1 face) to 2.8 min (7 faces) on 16 vCPUs, summing to 7.4 min.", "r²SCAN relaxation in a fixed cell, 2 runs (52 atoms, 15 k-points, spin-polarised, cell with vacuum): 2.3 min (7 steps) and 2.3 min (6 steps) on 16 vCPUs (AMD EPYC).", "r²SCAN single point, 6 runs (spin-polarised): from 38 s (26 atoms, 64 k-points, cell with vacuum) to 4.4 min (26 atoms, 416 k-points) on 16 vCPUs, summing to 15 min.", "r²SCAN single point with band energies (52 atoms, 32 k-points, bands at 14 k-points, spin-polarised, cell with vacuum): 2.6 min on 16 vCPUs (AMD EPYC).", "r²SCAN relaxation in a fixed cell (26 atoms, 25 k-points, spin-polarised, cell with vacuum, 6 steps): 5.8 min on 16 vCPUs (AMD EPYC).", "Together these used 9.5 vCPU-hours.", "These runs were for 3 cuts of its faces together."]}}